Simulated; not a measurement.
{"material": "amorphous SiO₂/largely crystalline HfO₂ with an oxide layer of 75% Dy and 25% Sm", "family": "dipole layers between amorphous silica and largely crystalline hafnia", "design": {"dopant": "Dy", "codopant": "Sm", "share": 25}, "added_cations_1e14_per_cm2": {"Dy": 5.44, "Sm": 1.81}, "method": "Learned potentials made this structure. NEP89 quenched the two films, and PET-MAD relaxed them, and then, with every mass set to 25 u, melted the middle of the stack at 5000 K, held it at 3200 K for 4.5 ps, cooled it to 1400 K in 9 ps and then to 100 K, and relaxed it. r²SCAN in our DFT code at 500 eV (PAW, Γ point, dipole correction) then relaxed it for up to 12 steps, towards 0.12 eV/Å. Atoms tagged 0 stayed where the potentials put them, and those tagged 2 moved as one body. The undoped stacks' and crystalline oxides' values were calculated beforehand in our DFT code, with the same PAW files. A threshold shift is the vacuum step of a blank, which is the same stack with a layer of HfO₂, less this stack's. The learned potential is poor for open 4f shells, so it melted Y in place of Dy, and only the DFT relaxation tells the two apart. There Dy is trivalent, with its 4f electrons held in the core, so their levels are left out of the gap. The learned potential is poor for open 4f shells, so it melted Y in place of Sm, and only the DFT relaxation tells the two apart. There Sm is trivalent, with its 4f electrons held in the core, so their levels are left out of the gap.", "check_against_measurements": "This method missed its check: for six elements, differences between mean shifts were 0.32 V off, where 0.25 was allowed and predicting no change gives 0.44. That supports a large change's direction, and not its size. The other quantities are unchecked. Measured with Dy alone, in other stacks: about −0.25 V from a 1 nm cap, of which an unknown share reached the interface (Van Elshocht et al., Journal of Vacuum Science and Technology B 27, 209, 2009). No measured shift was compared for Sm.", "limits": "There is no silicon channel, gate metal or fixed charge, and the layer was put at the interface by hand. The potentials have no explicit long-range electrostatics. PET-MAD's energies favour large dipoles more than r²SCAN's do, so it probably exaggerates differences between layers. The slab's free faces can set its gap. The melt's height is fixed by an assumed volume for each oxide, which the added thickness mostly repeats.", "note": "This is one small glass. Its step scatters from glass to glass by 0.6 to 1.2 V, depending on the layer, so only the mean of many is a prediction. A state's shares are as our DFT code divides it among the atoms, and another division would give other shares.", "caution": "Some of these results are doubtful; see the notes after them.", "zero_of_the_shifts": "The blank only adds HfO₂ to HfO₂, which should shift nothing, yet its vacuum step lies 0.26 ± 0.05 V from that of the stack with no layer, for an unknown cause. So the zero of these shifts is unsure by about that much, and those from the blank were mostly more negative than the measured ones.", "threshold_shift_of_all_cells_V": {"mean": -0.396, "standard_error": 0.062, "cells": 128, "mean_from_the_stack_with_no_layer": -0.131}, "r2SCAN": {"vacuum_step_hafnia_less_silica_eV": -1.09, "slab_gap_eV": 3.993, "highest_filled_state_shares": {"O": 0.94, "Si": 0.0, "Hf": 0.03, "Dy": 0.02, "Sm": 0.02}, "lowest_empty_state_shares": {"O": 0.51, "Si": 0.03, "Hf": 0.02, "Dy": 0.43, "Sm": 0.0}, "threshold_shift_V": -0.186, "largest_force_left_eV_per_angstrom": 0.099, "dopants": {"Dy": {"effective_coordination_number": 5.57, "oxygen_bond_angstrom": 2.282, "share_of_its_oxygens_on_Si": 0.37, "share_of_its_oxygens_on_Hf": 0.63}, "Sm": {"effective_coordination_number": 6.43, "oxygen_bond_angstrom": 2.363, "share_of_its_oxygens_on_Si": 0.29, "share_of_its_oxygens_on_Hf": 0.71}}, "Si_O_Si_bridges": 43, "oxygens_on_one_Si": 10, "O_O_bonds": 0}, "structure_from_the_learned_potentials": {"cell_angstrom": [10.5, 10.5, 29.0], "elements": "O O O O O O Si O Si Si Si O O O O O Si Si Si O O O O O O Si Si Si O O O Si O O O O Si O O O O Si O O O O Si Si O O Si Si O O Si O O O O O Si Si Si Si O O O Si O O O Si O O Hf O O Hf Hf Hf O O O Hf O O O O Hf O O O Hf O O Hf O O O O Hf O Hf O O Hf O O O O O O Hf Hf Hf O Hf Hf O O O Hf Hf O Hf O O O Hf O Hf O O O O O O O O Hf Hf O O Hf Dy O O O Sm Dy O O Dy Dy Dy O O O O O O Sm Dy O", "tags": "01000110010010111010110110011101111010000110111101110000110000011010101022221112112112212212212122211122122221112211111112221112121121212122221111111111111111111111", "positions_angstrom": [[2.609, 7.785, 8.13], [9.766, 3.612, 12.671], [5.663, 5.964, 8.347], [4.306, 8.141, 6.182], [8.296, 1.01, 6.019], [9.363, 8.833, 13.975], [7.762, 0.586, 11.092], [8.242, 5.737, 7.342], [5.286, 4.387, 8.281], [10.046, 4.8, 11.607], [10.488, 8.053, 6.296], [6.395, 3.799, 7.272], [4.578, 4.455, 13.472], [2.153, 3.563, 5.562], [5.14, 3.752, 9.751], [1.018, 9.633, 9.551], [4.056, 2.88, 13.339], [8.825, 5.439, 5.856], [1.27, 8.098, 9.003], [3.838, 4.085, 7.619], [4.245, 1.317, 9.495], [0.858, 5.55, 12.323], [0.274, 1.742, 5.852], [6.477, 10.471, 10.295], [7.546, 8.037, 12.178], [6.728, 1.001, 6.349], [0.624, 3.317, 6.096], [4.758, 5.994, 12.816], [7.574, 6.952, 9.701], [9.202, 0.044, 10.513], [6.477, 1.127, 7.977], [5.512, 0.404, 9.056], [2.572, 2.674, 13.935], [7.757, 0.071, 12.697], [3.996, 2.542, 11.763], [6.797, 8.0, 7.366], [0.931, 3.311, 9.254], [1.538, 8.068, 5.778], [9.853, 0.628, 8.047], [2.889, 5.972, 6.107], [6.051, 10.086, 5.925], [1.822, 6.829, 11.814], [0.615, 1.8, 9.796], [4.785, 4.361, 5.202], [0.265, 9.691, 16.103], [2.491, 3.415, 9.733], [5.329, 1.713, 15.65], [10.436, 0.362, 9.503], [9.567, 6.902, 5.558], [10.496, 4.324, 10.123], [7.859, 9.062, 13.407], [7.44, 6.676, 11.303], [9.976, 4.324, 5.526], [4.895, 9.647, 8.247], [7.15, 6.618, 8.159], [6.222, 2.207, 5.365], [1.508, 8.152, 12.619], [1.387, 7.076, 10.254], [7.487, 4.775, 5.093], [0.604, 3.731, 7.651], [3.409, 4.463, 6.085], [5.507, 8.925, 6.928], [6.265, 3.812, 5.651], [3.917, 2.757, 10.178], [3.38, 6.342, 12.004], [0.049, 7.833, 7.948], [7.669, 2.158, 11.288], [2.859, 7.511, 6.547], [6.859, 1.631, 16.311], [9.984, 9.557, 5.947], [6.969, 9.009, 14.757], [9.77, 0.587, 6.44], [8.892, 3.652, 21.893], [1.899, 8.903, 21.9], [7.142, 10.317, 22.378], [3.642, 1.257, 23.907], [7.13, 7.636, 20.002], [1.688, 8.38, 16.762], [1.736, 3.482, 19.727], [5.394, 2.404, 23.481], [3.747, 6.24, 16.577], [7.234, 2.324, 20.009], [3.648, 8.948, 23.858], [8.54, 3.286, 16.387], [4.565, 0.31, 15.952], [1.895, 6.181, 22.09], [7.145, 6.508, 23.902], [0.12, 9.739, 20.185], [7.144, 5.067, 22.377], [1.895, 3.653, 21.896], [6.916, 6.967, 16.662], [5.397, 3.65, 21.894], [3.643, 10.316, 22.382], [8.77, 4.679, 18.106], [8.894, 8.901, 21.896], [7.236, 6.166, 18.506], [0.146, 6.507, 23.904], [5.393, 0.93, 22.092], [7.144, 1.258, 23.903], [2.702, 8.794, 15.148], [0.058, 5.73, 17.813], [5.189, 1.848, 18.776], [8.893, 2.404, 23.478], [3.645, 3.699, 23.852], [0.187, 7.046, 16.283], [1.896, 7.652, 23.482], [1.894, 0.931, 22.092], [0.144, 1.259, 23.905], [3.646, 6.506, 23.903], [1.822, 4.744, 18.146], [3.474, 7.397, 20.295], [3.675, 4.468, 19.994], [0.144, 10.318, 22.381], [3.644, 5.067, 22.376], [8.733, 8.82, 19.778], [8.802, 2.081, 18.046], [5.61, 3.589, 19.659], [3.345, 6.193, 18.521], [7.222, 4.86, 20.268], [9.506, 2.228, 14.932], [1.425, 7.211, 18.619], [5.395, 7.653, 23.478], [1.894, 2.404, 23.48], [0.143, 8.949, 23.856], [5.24, 8.467, 19.746], [3.663, 10.039, 20.202], [10.334, 4.35, 16.22], [8.894, 0.928, 22.09], [2.072, 8.773, 19.851], [5.392, 8.901, 21.893], [7.025, 0.853, 18.523], [7.266, 10.2, 20.263], [5.395, 6.179, 22.088], [0.088, 4.849, 20.121], [7.142, 8.95, 23.853], [2.114, 1.961, 18.534], [7.144, 3.701, 23.854], [3.615, 8.422, 17.9], [0.141, 3.7, 23.851], [0.144, 5.068, 22.378], [8.895, 7.653, 23.481], [8.895, 6.18, 22.09], [0.04, 2.27, 20.025], [8.912, 3.436, 19.808], [0.666, 3.642, 14.366], [5.076, 6.828, 14.147], [4.525, 3.02, 16.106], [5.293, 6.589, 18.881], [3.712, 0.467, 18.033], [8.782, 8.435, 16.249], [7.352, 4.04, 14.985], [5.353, 1.979, 13.949], [0.13, 0.795, 18.391], [4.947, 8.386, 15.824], [7.831, 2.505, 13.403], [5.773, 9.732, 18.195], [1.722, 9.888, 18.161], [6.027, 5.981, 11.762], [6.187, 4.392, 17.893], [9.126, 7.254, 18.444], [8.721, 5.722, 11.614], [5.408, 4.999, 15.801], [0.938, 9.577, 14.001], [8.648, 9.925, 18.053]]}, "structure_after_r2SCAN": {"cell_angstrom": [10.5, 10.5, 29.0], "elements": "O O O O O O Si O Si Si Si O O O O O Si Si Si O O O O O O Si Si Si O O O Si O O O O Si O O O O Si O O O O Si Si O O Si Si O O Si O O O O O Si Si Si Si O O O Si O O O Si O O Hf O O Hf Hf Hf O O O Hf O O O O Hf O O O Hf O O Hf O O O O Hf O Hf O O Hf O O O O O O Hf Hf Hf O Hf Hf O O O Hf Hf O Hf O O O Hf O Hf O O O O O O O O Hf Hf O O Hf Dy O O O Sm Dy O O Dy Dy Dy O O O O O O Sm Dy O", "tags": "01000110010010111010110110011101111010000110111101110000110000011010101022221112112112212212212122211122122221112211111112221112121121212122221111111111111111111111", "positions_angstrom": [[2.609, 7.785, 8.13], [9.849, 3.635, 12.553], [5.663, 5.964, 8.347], [4.306, 8.141, 6.182], [8.296, 1.01, 6.019], [9.532, 9.023, 13.783], [7.776, 0.65, 11.012], [8.242, 5.737, 7.342], [5.286, 4.387, 8.281], [10.116, 4.864, 11.552], [10.488, 8.053, 6.296], [6.395, 3.799, 7.272], [4.621, 4.51, 13.305], [2.153, 3.563, 5.562], [5.151, 3.737, 9.74], [1.042, 9.656, 9.526], [4.152, 2.921, 13.233], [8.825, 5.439, 5.856], [1.268, 8.111, 8.995], [3.838, 4.085, 7.619], [4.211, 1.318, 9.419], [0.949, 5.558, 12.292], [0.274, 1.742, 5.852], [6.461, 10.51, 10.286], [7.639, 8.128, 12.084], [6.728, 1.001, 6.349], [0.624, 3.317, 6.096], [4.825, 6.055, 12.674], [7.643, 6.982, 9.656], [9.206, 0.038, 10.475], [6.477, 1.127, 7.977], [5.5, 0.412, 9.042], [2.706, 2.649, 13.892], [7.776, 0.175, 12.618], [3.995, 2.488, 11.693], [6.797, 8.0, 7.366], [0.934, 3.326, 9.243], [1.538, 8.068, 5.778], [9.853, 0.628, 8.047], [2.889, 5.972, 6.107], [6.051, 10.086, 5.925], [1.883, 6.858, 11.772], [0.606, 1.821, 9.808], [4.785, 4.361, 5.202], [0.435, 9.759, 15.902], [2.493, 3.424, 9.71], [5.553, 1.748, 15.415], [10.448, 0.375, 9.492], [9.567, 6.902, 5.558], [10.532, 4.395, 10.064], [8.002, 9.17, 13.284], [7.528, 6.745, 11.258], [9.976, 4.324, 5.526], [4.895, 9.647, 8.247], [7.15, 6.618, 8.159], [6.222, 2.207, 5.365], [1.604, 8.176, 12.584], [1.362, 7.091, 10.238], [7.487, 4.775, 5.093], [0.604, 3.731, 7.651], [3.409, 4.463, 6.085], [5.507, 8.925, 6.928], [6.265, 3.812, 5.651], [3.912, 2.748, 10.124], [3.45, 6.387, 11.856], [0.049, 7.833, 7.948], [7.74, 2.225, 11.149], [2.859, 7.511, 6.547], [7.076, 1.72, 16.06], [9.984, 9.557, 5.947], [7.16, 9.057, 14.65], [9.77, 0.587, 6.44], [9.06, 3.757, 21.673], [2.067, 9.008, 21.68], [7.311, 10.422, 22.158], [3.811, 1.362, 23.687], [7.289, 7.754, 19.78], [1.877, 8.447, 16.558], [1.885, 3.581, 19.514], [5.562, 2.509, 23.261], [3.819, 6.386, 16.408], [7.411, 2.416, 19.829], [3.816, 9.053, 23.638], [8.725, 3.381, 16.201], [4.86, 0.307, 15.631], [2.064, 6.286, 21.87], [7.313, 6.612, 23.682], [0.282, 9.865, 19.971], [7.312, 5.171, 22.157], [2.063, 3.758, 21.676], [7.064, 7.036, 16.468], [5.566, 3.755, 21.674], [3.812, 10.421, 22.162], [8.923, 4.784, 17.887], [9.062, 9.006, 21.676], [7.393, 6.27, 18.309], [0.314, 6.612, 23.685], [5.561, 1.034, 21.873], [7.313, 1.363, 23.683], [2.883, 8.973, 14.982], [0.224, 5.828, 17.617], [5.382, 1.936, 18.592], [9.062, 2.509, 23.258], [3.814, 3.804, 23.632], [0.354, 7.132, 16.083], [2.065, 7.757, 23.262], [2.063, 1.036, 21.872], [0.312, 1.364, 23.685], [3.814, 6.61, 23.683], [1.985, 4.847, 17.954], [3.645, 7.517, 20.092], [3.838, 4.564, 19.799], [0.313, 10.423, 22.161], [3.813, 5.171, 22.157], [8.904, 8.913, 19.566], [8.949, 2.182, 17.856], [5.776, 3.665, 19.476], [3.498, 6.29, 18.365], [7.39, 4.96, 20.057], [9.687, 2.282, 14.779], [1.589, 7.312, 18.433], [5.563, 7.758, 23.258], [2.063, 2.509, 23.26], [0.312, 9.054, 23.636], [5.397, 8.589, 19.519], [3.83, 10.164, 19.98], [10.518, 4.429, 16.035], [9.062, 1.033, 21.87], [2.246, 8.9, 19.633], [5.561, 9.006, 21.674], [7.204, 0.946, 18.332], [7.441, 10.3, 20.043], [5.563, 6.283, 21.868], [0.243, 4.954, 19.9], [7.31, 9.055, 23.633], [2.212, 2.094, 18.273], [7.313, 3.806, 23.635], [3.781, 8.55, 17.725], [0.31, 3.805, 23.632], [0.312, 5.173, 22.158], [9.063, 7.758, 23.262], [9.064, 6.285, 21.871], [0.197, 2.374, 19.822], [9.07, 3.538, 19.599], [0.817, 3.684, 14.199], [5.148, 6.904, 13.987], [4.674, 2.968, 15.966], [5.453, 6.708, 18.655], [3.854, 0.616, 17.696], [8.976, 8.53, 16.062], [7.548, 4.136, 14.796], [5.538, 2.104, 13.748], [0.277, 0.887, 18.193], [5.156, 8.481, 15.674], [7.976, 2.549, 13.279], [5.966, 9.822, 17.954], [1.86, 9.977, 17.936], [6.116, 6.035, 11.659], [6.336, 4.475, 17.723], [9.298, 7.35, 18.247], [8.82, 5.817, 11.6], [5.533, 5.07, 15.63], [1.131, 9.748, 13.846], [8.825, 10.014, 17.84]]}, "notes_on_the_results": {"known_limit": "Where our DFT code holds a lanthanide's 4f shell in the core, it uses pslibrary's PAW files with an added f projector. That projector was set by agreement with VASP, so a repeat in VASP isn't wholly independent. "}, "run_times": ["melt and quench of 2 cells with the learned potential PET-MAD, 64 runs (164 atoms): 2,102 to 5,793 s each on 4 vCPUs (AMD EPYC, Intel Xeon).", "r²SCAN relaxation in our DFT code, 128 runs (164 atoms): 162 to 1,256 s each on 16 vCPUs (AMD EPYC, Intel Xeon).", "HSE06 single point in our DFT code, 4 runs (164 atoms): 432 to 1,277 s each on 16 vCPUs (AMD EPYC, Intel Xeon)."]}